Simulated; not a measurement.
{"formula": "Ca2AlCrO5", "space_group": "Ima2", "property": "refractive index and optical absorption", "method": {"name": "r²SCAN+U by independent particles, moved to HSE06's gap, without excitons, local fields, phonons or spin–orbit coupling", "program": "dft", "known_error": "We have no test on magnets, and in our tests on 54 other crystals with direct gaps over 1.2 eV, it missed the refractive index measured below the gap by 3% on average."}, "notes": ["In a magnet one shift for all transitions is crude, and those within an ion's own shell, which colour many such crystals, are missing.", "The onsets share the error of HSE06's gap. In our tests on 44 magnetic insulators of 3d metals, HSE06 missed the measured gap, mostly an edge of absorption, by 0.7 eV on average, and was usually too wide.", "Coordinates of k are in the reciprocal axes of the conventional cell.", "The remaining notes are on the crystal's structure and ground state.", "In our tests on oxides, the gap in r²SCAN with a U missed measured ones by 0.5 eV on average, and was about as often too wide as too narrow.", "r²SCAN+U can choose the wrong magnetic order, or give one to a crystal that really has none."], "structure": {"cell": {"a": 14.132, "b": 5.616, "c": 5.336}, "sites": [["Ca", "8c", 0.1078, 0.031, 0], ["Al", "4b", 0.25, 0.578, 0.0391], ["Cr", "4a", 0, 0, 0.4906], ["O", "4b", 0.25, 0.6477, 0.3687], ["O", "8c", 0.0151, 0.7471, 0.243], ["O", "8c", 0.144, 0.0686, 0.474]], "relaxed_in": "r²SCAN+U (U = 1 eV on Cr)", "starting_structure": "a calculated one from the Materials Project"}, "values": {"refractive_index_at_long_wavelengths": 1.85, "electronic_permittivity": 3.43, "refractive_index_at_589_nm": 1.88, "refractive_index_at_589_nm_by_polarisation": {"along a": 1.85, "along b": 1.91, "along c": 1.89}, "birefringence_at_long_wavelengths": 0.062, "birefringence_at_589_nm": 0.068, "abbe_number": 41, "onset_of_direct_absorption_at_1_per_μm_eV": 4.82, "onset_above_band_gap_eV": 0.8, "onset_of_direct_absorption_at_10_per_μm_eV": 5.9, "direct_absorption_at_589_nm_per_μm": 0, "efficiency_of_an_ideal_solar_cell_0.5_μm_thick_by_direct_absorption_percent": 0.0}, "ground_state": {"method": "r²SCAN+U", "program": "dft", "energy_above_hull_meV_per_atom": 2, "magnetic_order": "antiferromagnetic"}, "notes_on_the_results": {"notes": ["Every transition is moved up by 1.57 eV, which makes the least direct gap 4.51 eV, as in HSE06. The band gap in HSE06 is 4.02 eV, and without phonons nothing is absorbed between the two.", "The transition across r²SCAN+U's least direct gap, at the zone-boundary point k = (0, 0.5, 0.5), is forbidden or nearly so: its Kane energy 2|p|²/m is under 0.01 eV. The first transition at that point whose mean Kane energy is 1 eV or more lies 2.74 eV higher.", "Direct absorption that is under 1 per μm, but can still matter in a thick piece, begins at the least direct gap of 4.51 eV.", "Some polarisation reaches 1 per μm at 4.69 eV, and at 4.95 eV all of them do, a spread of 0.26 eV. By axis, it is first reached at 4.95 eV along a, 4.94 eV along b and 4.69 eV along c.", "Up to 12 eV, the mean ε₂, smoothed, has peaks of 2.4 at 6.1 eV and 4.1 at 9.4 eV."]}, "run_times": {"this_property": ["HSE06 single point with band energies (18 atoms, 32 k-points, bands at 2 k-points, spin-polarised): 60 s on 16 vCPUs (AMD EPYC).", "r²SCAN+U single point with independent-particle optics, 2 runs (18 atoms, 200 k-points, spin-polarised): 47 s (1 k-point for the optics, 58 empty bands) and 14 min (79 empty bands) on 16 vCPUs (AMD EPYC).", "Together these used 4.1 vCPU-hours."]}}